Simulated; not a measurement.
{"formula": "Au2Si", "space_group": "Pna2_1", "property": "orbital make-up of the electronic states", "method": {"name": "r²SCAN, with Löwdin's projections of the states", "program": "our DFT code", "known_error": "In our tests on 61 crystals, our DFT code and VASP agreed within 0.05 eV on a centre and 1 point on a share nine times in ten, but another choice of orbitals often changes a share by 10 to 60% of itself, and typically moves a centre by 0.1 eV, or by 0.3 for an early metal's d and 0.7 for a metal's p."}, "notes": ["Our DFT code projects the states on free atoms' orbitals, made orthogonal by Löwdin's method, and our own script averages over energy, so counts and shares are approximate.", "A shell's centre is the mean energy of the middle 80% of its filled states, over all its element's atoms, and its marks are the means around their 10% and 90% points. Its count includes its share of the bonds, so a formally empty shell has one too.", "Energies are from the Fermi level, and states are counted down to −12 eV, or −17 for Si 3p. A shell may have gaps between its marks, so its centre is a mean and needn't be a level. Weight in a distant band can pull a mark far out, and the centre too.", "Densities of states are of both spins, and are converged to about 5%, except beside narrow peaks and in dips. Those at the Fermi level are averaged over about 0.1 eV, so beside a steep edge they take in its tail.", "The rest of the states lies in shells that aren't named, such as most elements' outer s, or in no orbital, as between the atoms. Most metals' empty p shells aren't projected on, so their neighbours' counts and shares take in part of that weight.", "These states are calculated without spin–orbit coupling, which would split Au 5d."], "values": {"filled_shells": {"Au 5d": {"electrons_per_atom": 9.6, "centre_eV": -5.08, "lower_mark_eV": -6.9, "upper_mark_eV": -3.2}, "Si 3p": {"electrons_per_atom": 3.0, "centre_eV": -4.13, "lower_mark_eV": -7.4, "upper_mark_eV": -0.6}}, "states_at_the_fermi_level_per_eV_per_atom": 0.25, "mean_states_per_eV_per_atom_in_ranges_from_the_fermi_level": {"−1.5 to 0 eV": 0.38, "−0.3 to 0 eV": 0.33, "0 to 0.3 eV": 0.22, "0 to 1.5 eV": 0.28}, "shares_at_the_fermi_level_percent": {"Si 3p": 48, "Au 5d": 24, "the rest": 28}, "states_at_the_fermi_level_per_eV_per_atom_of_its_element": {"Au 5d": 0.088, "Si 3p": 0.36}}, "structure": {"cell": {"a": 8.32, "b": 5.935, "c": 4.468}, "sites": [["Au", "4a", 0.0953, 0.0893, 0], ["Au", "4a", 0.1026, 0.5474, 0.2276], ["Si", "4a", 0.1511, 0.7288, 0.7393]], "relaxed_in": "r²SCAN", "starting_structure": "a calculated one from the Open Quantum Materials Database"}, "ground_state": {"method": "r²SCAN", "program": "our DFT code", "energy_above_hull_meV_per_atom": 16, "magnetic_order": "none"}, "notes_on_the_results": {"notes": ["Within 1.5 eV of the Fermi level the density of states, per eV and atom and averaged over about 0.1 eV, is highest (0.45) at −0.60 eV. Within 1.5 eV of the Fermi level it is lowest (0.22) at +0.40 eV."]}, "run_times": {"this_property": ["Our DFT code, r²SCAN single point with density of states (12 atoms, 240 k-points, 1,320-point k-mesh for the density of states): 49 s on 16 vCPUs (AMD EPYC)."]}}